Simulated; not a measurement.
{"series": "Ions by the loss of X from Al(NCMe)X3, in the gas", "what_changes": "the ligand X", "about": "These values are gathered from the members' own records, and the series may have further members that aren't given here. A pair of members is compared in the methods that have both. The methods disagree on it if two put it in opposite orders, each by more than any stated margin, and it's otherwise too close to tell if one is within that margin. Signs are counted likewise. A percentage is null where the mean size is within the margin. Agreement between methods doesn't show that they're right.", "quantities": [{"quantity": "the threshold at 0 K of dissociative attachment, with the electron on what is lost, in eV", "methods_and_checks": ["A threshold is the least energy that an electron has to bring for the parts at rest, with no barrier or resonance calculated, and a negative one means that the step gives out energy. Single points in PySCF, in a triple-zeta basis with diffuse functions (quadruple zeta for CCSD(T)), on ωB97X-D3(BJ) structures, with a shared spin–orbit shift and, unless the value is vertical, zero-point energy. A member may never have been made. Each ion has the lowest form that any start reached. Other isomers weren't searched for, and may lie lower. Thresholds of attachment aren't checked against measurements."], "members": [{"member": "e⁻ + AlH3(NCMe) → AlH2(NCMe) + H⁻ (X = H)", "ωB97M-V": 2.65, "PBE0-D3(BJ)": 2.58, "r²SCAN-D4": 2.47, "B2GP-PLYP-D3(BJ)": 2.86, "CCSD(T)": 2.76}, {"member": "e⁻ + AlMe3(NCMe) → AlMe2(NCMe) + CH3⁻ (X = Me)", "ωB97M-V": 3.14, "PBE0-D3(BJ)": 3.04, "r²SCAN-D4": 2.92, "B2GP-PLYP-D3(BJ)": 3.18, "CCSD(T)": 3.19}, {"member": "e⁻ + AlF3(NCMe) → AlF2(NCMe) + F⁻ (X = F)", "note": "AlF2(NCMe) has 1 further Al–C contact at a bonding distance (2.03 Å).", "ωB97M-V": 3.6, "PBE0-D3(BJ)": 3.43, "r²SCAN-D4": 3.46, "B2GP-PLYP-D3(BJ)": 3.66, "CCSD(T)": 3.74}, {"member": "e⁻ + AlCl3(NCMe) → AlCl2(NCMe) + Cl⁻ (X = Cl)", "note": "AlCl2(NCMe) has 1 further Al–C contact at a bonding distance (2.03 Å).", "ωB97M-V": 1.63, "PBE0-D3(BJ)": 1.5, "r²SCAN-D4": 1.46, "B2GP-PLYP-D3(BJ)": 1.73, "CCSD(T)": 1.74}, {"member": "e⁻ + AlBr3(NCMe) → AlBr2(NCMe) + Br⁻ (X = Br)", "note": "AlBr2(NCMe) has 1 further Al–C contact at a bonding distance (2.03 Å).", "ωB97M-V": 1.18, "PBE0-D3(BJ)": 1.06, "r²SCAN-D4": 1.0, "B2GP-PLYP-D3(BJ)": 1.3, "CCSD(T)": 1.25}], "agreement": {"margin": 0.05, "all methods": {"on_each_member's_sign": {"agree": 5, "disagree": 0}, "on_each_pair's_order": {"agree": 10, "disagree": 0}}, "PBE0-D3(BJ) against ωB97M-V": {"on_each_member's_sign": {"agree": 5, "disagree": 0}, "on_each_pair's_order": {"agree": 10, "disagree": 0}, "mean_difference": -0.118, "mean_absolute_difference_as_percent_of_the_mean_size": 4.8, "mean_absolute_difference_in_changes_between_members_as_percent_of_their_mean_size": 3.6}, "r²SCAN-D4 against ωB97M-V": {"on_each_member's_sign": {"agree": 5, "disagree": 0}, "on_each_pair's_order": {"agree": 10, "disagree": 0}, "mean_difference": -0.178, "mean_absolute_difference_as_percent_of_the_mean_size": 7.3, "mean_absolute_difference_in_changes_between_members_as_percent_of_their_mean_size": 2.7}, "B2GP-PLYP-D3(BJ) against ωB97M-V": {"on_each_member's_sign": {"agree": 5, "disagree": 0}, "on_each_pair's_order": {"agree": 10, "disagree": 0}, "mean_difference": 0.106, "mean_absolute_difference_as_percent_of_the_mean_size": 4.3, "mean_absolute_difference_in_changes_between_members_as_percent_of_their_mean_size": 6.3}, "CCSD(T) against ωB97M-V": {"on_each_member's_sign": {"agree": 5, "disagree": 0}, "on_each_pair's_order": {"agree": 10, "disagree": 0}, "mean_difference": 0.096, "mean_absolute_difference_as_percent_of_the_mean_size": 3.9, "mean_absolute_difference_in_changes_between_members_as_percent_of_their_mean_size": 3.5}}}, {"quantity": "the threshold at 0 K of dissociative ionisation, in eV", "methods_and_checks": ["A threshold is the least energy that an electron has to bring for the parts at rest, with no barrier or resonance calculated, and a negative one means that the step gives out energy. Single points in PySCF, in a triple-zeta basis with diffuse functions (quadruple zeta for CCSD(T)), on ωB97X-D3(BJ) structures, with a shared spin–orbit shift and, unless the value is vertical, zero-point energy. A member may never have been made. Each ion has the lowest form that any start reached. Other isomers weren't searched for, and may lie lower. The check that follows covers only the members that are marked as within it. On 16 measured thresholds of dissociative ionisation (of halomethanes, three hydrides and three carbonyls), ωB97M-V is off by a mean of 0.25 eV (2.1%), which passes the limit of 3% that was set beforehand, as do its trends."], "members": [{"member": "e⁻ + AlH3(NCMe) → AlH2(NCMe)⁺ + H + 2 e⁻ (X = H)", "ωB97M-V": 8.79, "PBE0-D3(BJ)": 8.74, "r²SCAN-D4": 8.82, "B2GP-PLYP-D3(BJ)": 8.72, "CCSD(T)": 8.87}, {"member": "e⁻ + AlMe3(NCMe) → AlMe2(NCMe)⁺ + CH3 + 2 e⁻ (X = Me)", "ωB97M-V": 8.16, "PBE0-D3(BJ)": 8.09, "r²SCAN-D4": 8.0, "B2GP-PLYP-D3(BJ)": 8.1, "CCSD(T)": 8.25}, {"member": "e⁻ + AlF3(NCMe) → AlF2(NCMe)⁺ (rearranged) + F + 2 e⁻ (X = F)", "note": "AlF2(NCMe)⁺ has 1 stretched or broken Al–C bond (3.01 Å). So this value isn't comparable with an intact ion's.", "ωB97M-V": 12.89, "PBE0-D3(BJ)": 12.78, "r²SCAN-D4": 12.9, "B2GP-PLYP-D3(BJ)": 12.93, "CCSD(T)": 13.04}, {"member": "e⁻ + AlCl3(NCMe) → AlCl2(NCMe)⁺ (rearranged) + Cl + 2 e⁻ (X = Cl)", "note": "AlCl2(NCMe)⁺ has 1 stretched or broken Al–C bond (3.03 Å). So this value isn't comparable with an intact ion's.", "ωB97M-V": 10.98, "PBE0-D3(BJ)": 10.95, "r²SCAN-D4": 10.99, "B2GP-PLYP-D3(BJ)": 10.95, "CCSD(T)": 11.04}, {"member": "e⁻ + AlBr3(NCMe) → AlBr2(NCMe)⁺ (rearranged) + Br + 2 e⁻ (X = Br)", "note": "AlBr2(NCMe)⁺ has 1 stretched or broken Al–C bond (3.04 Å). So this value isn't comparable with an intact ion's.", "ωB97M-V": 10.1, "PBE0-D3(BJ)": 10.16, "r²SCAN-D4": 10.2, "B2GP-PLYP-D3(BJ)": 10.15, "CCSD(T)": 10.2}], "agreement": {"margin": 0.05, "all methods": {"on_each_member's_sign": {"agree": 5, "disagree": 0}, "on_each_pair's_order": {"agree": 10, "disagree": 0}}, "PBE0-D3(BJ) against ωB97M-V": {"on_each_member's_sign": {"agree": 5, "disagree": 0}, "on_each_pair's_order": {"agree": 10, "disagree": 0}, "mean_difference": -0.04, "mean_absolute_difference_as_percent_of_the_mean_size": 0.6, "mean_absolute_difference_in_changes_between_members_as_percent_of_their_mean_size": 3.3}, "r²SCAN-D4 against ωB97M-V": {"on_each_member's_sign": {"agree": 5, "disagree": 0}, "on_each_pair's_order": {"agree": 10, "disagree": 0}, "mean_difference": -0.002, "mean_absolute_difference_as_percent_of_the_mean_size": 0.6, "mean_absolute_difference_in_changes_between_members_as_percent_of_their_mean_size": 4.6}, "B2GP-PLYP-D3(BJ) against ωB97M-V": {"on_each_member's_sign": {"agree": 5, "disagree": 0}, "on_each_pair's_order": {"agree": 10, "disagree": 0}, "mean_difference": -0.014, "mean_absolute_difference_as_percent_of_the_mean_size": 0.5, "mean_absolute_difference_in_changes_between_members_as_percent_of_their_mean_size": 2.9}, "CCSD(T) against ωB97M-V": {"on_each_member's_sign": {"agree": 5, "disagree": 0}, "on_each_pair's_order": {"agree": 10, "disagree": 0}, "mean_difference": 0.096, "mean_absolute_difference_as_percent_of_the_mean_size": 0.9, "mean_absolute_difference_in_changes_between_members_as_percent_of_their_mean_size": 1.7}}}, {"quantity": "the threshold at 0 K of dissociative attachment, with the electron on what remains, in eV", "methods_and_checks": ["A threshold is the least energy that an electron has to bring for the parts at rest, with no barrier or resonance calculated, and a negative one means that the step gives out energy. Single points in PySCF, in a triple-zeta basis with diffuse functions (quadruple zeta for CCSD(T)), on ωB97X-D3(BJ) structures, with a shared spin–orbit shift and, unless the value is vertical, zero-point energy. A member may never have been made. Each ion has the lowest form that any start reached. Other isomers weren't searched for, and may lie lower. Thresholds of attachment aren't checked against measurements."], "members": [{"member": "e⁻ + AlH3(NCMe) → AlH2(NCMe)⁻ (rearranged) + H (X = H)", "note": "AlH2(NCMe)⁻ has 1 new Al–C contact at a bonding distance (1.91 Å). So this value isn't comparable with an intact ion's.", "ωB97M-V": 1.9, "PBE0-D3(BJ)": 1.75, "r²SCAN-D4": 1.76, "B2GP-PLYP-D3(BJ)": 1.97, "CCSD(T)": 1.91}, {"member": "e⁻ + AlMe3(NCMe) → AlMe2(NCMe)⁻ (rearranged) + CH3 (X = Me)", "note": "AlMe2(NCMe)⁻ has 1 new Al–C contact at a bonding distance (1.91 Å). So this value isn't comparable with an intact ion's.", "ωB97M-V": 1.89, "PBE0-D3(BJ)": 1.77, "r²SCAN-D4": 1.62, "B2GP-PLYP-D3(BJ)": 1.93, "CCSD(T)": 1.85}, {"member": "e⁻ + AlF3(NCMe) → AlF2(NCMe)⁻ + F (X = F)", "ωB97M-V": 5.09, "PBE0-D3(BJ)": 4.92, "r²SCAN-D4": 5.06, "B2GP-PLYP-D3(BJ)": 5.25, "CCSD(T)": 5.21}, {"member": "e⁻ + AlCl3(NCMe) → AlCl2(NCMe)⁻ + Cl (X = Cl)", "ωB97M-V": 3.13, "PBE0-D3(BJ)": 3.04, "r²SCAN-D4": 3.1, "B2GP-PLYP-D3(BJ)": 3.22, "CCSD(T)": 3.14}, {"member": "e⁻ + AlBr3(NCMe) → AlBr2(NCMe)⁻ + Br (X = Br)", "ωB97M-V": 2.24, "PBE0-D3(BJ)": 2.27, "r²SCAN-D4": 2.31, "B2GP-PLYP-D3(BJ)": 2.43, "CCSD(T)": 2.29}], "agreement": {"margin": 0.05, "all methods": {"on_each_member's_sign": {"agree": 5, "disagree": 0}, "on_each_pair's_order": {"agree": 9, "disagree": 0, "too_close_to_tell": 1}}, "PBE0-D3(BJ) against ωB97M-V": {"on_each_member's_sign": {"agree": 5, "disagree": 0}, "on_each_pair's_order": {"agree": 9, "disagree": 0, "too_close_to_tell": 1}, "mean_difference": -0.1, "mean_absolute_difference_as_percent_of_the_mean_size": 3.9, "mean_absolute_difference_in_changes_between_members_as_percent_of_their_mean_size": 6.0}, "r²SCAN-D4 against ωB97M-V": {"on_each_member's_sign": {"agree": 5, "disagree": 0}, "on_each_pair's_order": {"agree": 9, "disagree": 0, "too_close_to_tell": 1}, "mean_difference": -0.08, "mean_absolute_difference_as_percent_of_the_mean_size": 3.8, "mean_absolute_difference_in_changes_between_members_as_percent_of_their_mean_size": 10.4}, "B2GP-PLYP-D3(BJ) against ωB97M-V": {"on_each_member's_sign": {"agree": 5, "disagree": 0}, "on_each_pair's_order": {"agree": 9, "disagree": 0, "too_close_to_tell": 1}, "mean_difference": 0.11, "mean_absolute_difference_as_percent_of_the_mean_size": 3.9, "mean_absolute_difference_in_changes_between_members_as_percent_of_their_mean_size": 5.1}, "CCSD(T) against ωB97M-V": {"on_each_member's_sign": {"agree": 5, "disagree": 0}, "on_each_pair's_order": {"agree": 9, "disagree": 0, "too_close_to_tell": 1}, "mean_difference": 0.03, "mean_absolute_difference_as_percent_of_the_mean_size": 1.6, "mean_absolute_difference_in_changes_between_members_as_percent_of_their_mean_size": 4.7}}}]}